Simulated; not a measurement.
{"formula": "Mn3Fe2Ge3O12", "space_group": "Ia-3d", "property": "lattice thermal conductivity", "of": {"temperature_K": 300}, "method": {"name": "the phonons' Boltzmann equation with three-phonon, four-phonon and isotope scattering but none by spins, and wave-like tunnelling between branches, on forces from r²SCAN+U", "program": "The DFT code, phono3py 4.13 and FourPhonon 1.3, with our own scripts for the force constants", "known_error": "In our test of r²SCAN near 300 K on 7 crystals with such strongly damped phonons, it was typically a factor of 1.4 from the measured value, and mostly too low. None of those was a metal or a magnet, or held hydrogen."}, "notes": ["The conductivity is a mean over directions, for the perfect lattice as it is at 0 K, whether or not that survives to this temperature.", "The force constants were fitted to the forces in 18 randomly displaced supercells, with Born charges found by perturbation theory with PBEsol+U, on the crystal as relaxed in that, with a U of 3.5 eV on Fe and 3.9 eV on Mn.", "The forces are those of the ferrimagnetic state that was calculated, at 0 K. Heat that the spins carry is left out, and so is their scattering of phonons. That scattering would lower the lattice's part, above all where the spins are disordered. In our test at 300 K, MnF₂, MnO and MnTe, and NiO and Fe₂O₃ with a U, came out at 0.7 to 1.4 times their measured conductivities, but Cr₂O₃ at 3.4 times.", "The strongest bonds set the cubic forces' share, which says little of a loosely held atom.", "The carriers' medians are weighted by the heat that each mode carries, and that of the free path needn't be the product of the other two. These medians follow whichever modes still carry the heat, so more scattering can raise them.", "Branches are counted from the lowest at each wavevector.", "The phonons' mesh has 125 wavevectors, and a listed mode's share of the heat is that of all its equivalent wavevectors together. The modes nearest Γ also stand for the longer waves that the mesh misses, so their shares, and those of the lowest frequencies, depend on the mesh.", "Tunnelling between branches is in the conductivity, and is left out of the shares of the heat and of the medians.", "The heat capacity and the diffusivity too are the vibrations' alone.", "Wavevectors q are in the reciprocal axes of the conventional cell.", "The remaining notes are on the crystal's structure and ground state.", "In our tests on oxides, the gap in r²SCAN with a U missed measured ones by 0.5 eV on average, and was about as often too wide as too narrow.", "r²SCAN+U can choose the wrong magnetic order, or give one to a crystal that really has none."], "caution": "Some of these results are doubtful; see the notes after them.", "structure": {"cell": {"a": 12.104}, "sites": [["Mn", "24c", 0.125, 0, 0.25], ["Fe", "16a", 0, 0, 0], ["Ge", "24d", 0.375, 0, 0.25], ["O", "96h", 0.0304, 0.0544, 0.6539]], "relaxed_in": "r²SCAN+U (U = 1.7 eV on Mn and 2.5 eV on Fe)", "starting_structure": "a measured one from the Crystallography Open Database"}, "values": {"conductivity_W_per_m_K": 1.5, "isotopically_pure_conductivity_W_per_m_K": 1.6, "conductivity_in_100_nm_grains_W_per_m_K": 1.5, "frequency_below_which_heat_is_carried_in_100_nm_grains_cm-1": {"50%": 79, "90%": 361}, "percent_of_heat_by_the_lowest_three_branches_in_100_nm_grains": 44, "lattice_thermal_diffusivity_mm2_per_s": 0.52, "isochoric_heat_capacity_MJ_per_m3_K": 2.86, "heat_carriers": {"median_free_path_nm": 1.8, "median_speed_km_per_s": 2.3, "median_lifetime_ps": 0.76, "percent_of_heat_capacity_that_carries_half_the_heat": 1.2}, "frequency_below_which_heat_is_carried_cm-1": {"50%": 76, "90%": 357}, "percent_of_heat_by_frequency_cm-1": {"0 to 50": 39, "50 to 100": 20, "100 to 150": 11, "150 to 200": 7, "200 to 250": 5, "250 to 300": 4, "300 to 350": 5, "350 to 400": 3, "400 to 450": 2, "450 to 500": 1, "over 500": 4}, "percent_of_heat_by_branch": {"1": 17, "2": 22, "3": 7, "4": 2, "5": 1, "6": 1, "7 to 240": 50}, "modes_that_carry_the_most_heat": [{"branch": 2, "at": "q = (2/5, 1/5, 1/5)", "equivalent_wavevectors": 24, "frequency_cm-1": 44, "speed_km_per_s": 3.1, "lifetime_ps": 3.4, "percent_of_heat": 8.6}, {"branch": 1, "at": "q = (1/5, 1/5, 0)", "equivalent_wavevectors": 12, "frequency_cm-1": 25, "speed_km_per_s": 3.1, "lifetime_ps": 3.1, "percent_of_heat": 5.5}, {"branch": 2, "at": "q = (1/5, 1/5, 0)", "equivalent_wavevectors": 12, "frequency_cm-1": 26, "speed_km_per_s": 3.2, "lifetime_ps": 2.9, "percent_of_heat": 5.3}, {"branch": 3, "at": "q = (1/5, 1/5, 0)", "equivalent_wavevectors": 12, "frequency_cm-1": 50, "speed_km_per_s": 6.1, "lifetime_ps": 0.76, "percent_of_heat": 5.1}, {"branch": 1, "at": "q = (2/5, 1/5, 1/5)", "equivalent_wavevectors": 24, "frequency_cm-1": 42, "speed_km_per_s": 2.7, "lifetime_ps": 2.2, "percent_of_heat": 4.4}, {"branch": 20, "at": "q = (2/5, 2/5, 0)", "equivalent_wavevectors": 12, "frequency_cm-1": 99, "speed_km_per_s": 4.5, "lifetime_ps": 1.1, "percent_of_heat": 2.7}, {"branch": 2, "at": "q = (2/5, 0, 0)", "equivalent_wavevectors": 6, "frequency_cm-1": 35, "speed_km_per_s": 2.9, "lifetime_ps": 4.2, "percent_of_heat": 2.7}, {"branch": 1, "at": "q = (2/5, 0, 0)", "equivalent_wavevectors": 6, "frequency_cm-1": 35, "speed_km_per_s": 2.9, "lifetime_ps": 4.2, "percent_of_heat": 2.7}], "heat_capacity_weighted_anharmonic_linewidth_percent_of_frequency": 7.4, "cubic_forces_at_classical_thermal_displacements_percent_of_harmonic": 15, "four_phonon_percent_of_heat_carrying_phonons_scattering": 15, "tunnelling_percent_of_conductivity": 70}, "ground_state": {"method": "r²SCAN+U", "program": "dft", "energy_above_hull_meV_per_atom": 16, "magnetic_order": "ferrimagnetic"}, "notes_on_the_results": {"notes": ["The conductivity would be 7% higher without four-phonon scattering, and unchanged in the relaxation-time approximation.", "Our own correction for the longest sound waves, which phono3py's mesh samples poorly, gives 3% of the conductivity.", "The grains' walls are taken to scatter every phonon. The conductivity in grains includes 1.0 W/(m K) of tunnelling, which was calculated again with the walls' scattering added to the modes' widths.", "Tunnelling isn't calculated again for the mean values without four-phonon scattering and with one isotope of each element, but is held at 1.0 W/(m K).", "By the fitted force constants, the lowest optical mode at Γ is 65 cm⁻¹, with 28% of its kinetic energy on O, 27% on Mn, 27% on Ge and 19% on Fe; and the lowest mode of the waves that double the cell, at H, is 48 cm⁻¹, with 69% of its kinetic energy on O and 25% on Ge. A mode can be low because its atoms are heavy, so these shares needn't show which atom is held most loosely.", "At 300 K its phonons are strongly damped. Heat then also shifts their frequencies, which is left out, and can change the value by a third or more.", "A separate calculation of its harmonic spectrum, by frozen waves, found no imaginary mode at its own wavevectors."]}, "run_times": {"this_property": ["Drawing of randomly displaced supercells: 8 s on 4 vCPUs (AMD EPYC).", "r²SCAN+U single point, 22 runs (spin-polarised): from 56 s (320 atoms, 1 k-point) to 5.0 min (400 atoms, 2 k-points) on 16 vCPUs (AMD EPYC), summing to 62 min.", "PBEsol+U single point, 2 runs (80 atoms, spin-polarised): 19 s (3×3×3 k-mesh) and 30 s (4×4×4 k-mesh) on 16 vCPUs (AMD EPYC).", "PBEsol+U relaxation (80 atoms, 3×3×3 k-mesh, spin-polarised, 5 steps): 32 s on 16 vCPUs (AMD EPYC).", "PBEsol+U single point with band energies, 2 runs (80 atoms, 4×4×4 k-mesh, spin-polarised): 34 s (bands at 2 k-points) and 35 s (bands at 8 k-points) on 16 vCPUs (AMD EPYC).", "PBEsol+U DFPT permittivity and Born charges with their ground state (80 atoms, 3×3×3 k-mesh, further k-points of its own for the field's response, spin-polarised): 3.3 min on 16 vCPUs (AMD EPYC).", "phono3py and FourPhonon, phonon Boltzmann transport with three-phonon scattering and randomly sampled four-phonon processes, after a fit of force constants to given forces (80 atoms, 125 three-phonon q-points): 13 min on 32 vCPUs (AMD EPYC).", "Together these used 25 vCPU-hours."]}}